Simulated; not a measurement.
{"subject": "A step of wet etching: the Si–O bond of SiF–O at a corner of the prism Si₆O₉, on the edge between its two triangles, whose other corners bear H, attacked in water by F⁻, with 3 further water molecules", "context": "The cluster is a free molecule that stands for one site of SiO₂, with no lattice to hold it. The etchant is met in ammonium fluoride and buffered HF. Clusters and etchants are crossed systematically, so this needn't be a workable etch, and one step's rate isn't a film's etch rate.", "cluster_smiles": "F[Si:1]12O[SiH]3O[SiH]4O[SiH](O[SiH](O3)O1)O[SiH](O4)[O:2]2", "etchant_smiles": "[F-:3]", "numbered_atoms": "1 is the centre, 2 leaves it, and 3 or an atom like it attacks. Protons on N, O, S and halogens are free to move, so the names are of the starting forms.", "total_charge": -1, "method": {"search": "A learned potential (OrbMol-v2), with a correction for the solvent that we fitted to DFT, searched at random for the complexes, intermediates and saddles, with protons passing directly or by way of the other molecules. It kept only paths on which the named etchant breaks the named bond, though a water may bind the centre too, and which leave the cluster's other bonds whole. So an attack by another of the molecules, on another bond or on a capping group may be faster. Most of that search ran on a quicker network that we taught to copy the potential, which then refined the lowest. All structures are closed shells, so no path by way of radicals, or of the solid's own electrons and holes, was searched.", "structures_and_vibrations": "B3LYP-D4 in PySCF, in a C-PCM continuum of water with SMD's radii (but at least 2 Å for metals), then converged the lowest candidates, followed each saddle downhill to both its ends by relaxations in short steps, and gave the vibrations, by differences of its forces. Its basis is def2-SVP on H to F, and def2-TZVP on heavier atoms without the main groups' f functions, with diffuse functions on N, chalcogens and halogens. Every structure, vibration and energy here is from DFT or beyond. ", "energies": "Final energies are single points by PySCF, in the def2-TZVPD basis with density fitting, in SMD's continuum of water at 25 °C, with SMD18's radii for Br and I and at least 2 Å for each metal. Elements past Kr have def2's scalar-relativistic core potentials, and there is no other relativity, no spin–orbit coupling and no counterpoise correction. The second continuum is C-PCM, with 1.2 times the van der Waals radii (1.32 Å for H, and at least 2.4 Å for metals) and no surface tensions. The values in a vacuum are on the same structures. There most ions with two or more negative charges don't bind their last electrons, which only the basis holds in. CCSD(T) is a composite estimate of its basis limit in a vacuum, with ωB97M-V's solvation energy added: Hartree–Fock in quadruple zeta, MP2's correlation extrapolated from triple and quadruple zeta (both by PySCF), and Psi4's DLPNO-CCSD(T) less its local MP2 in triple zeta, with its normal cut-offs, but for a tight one on pairs and looser ones on triples. The bases are jun-cc-pV(n+d)Z for H, B to F and Al to Cl, cc-pwCVnZ for the d block, and aug-cc-pwCVnZ less its highest diffuse shell for the heavier p block, with core potentials from Cu on. The d block's outer cores and the heavier p block's d shells are correlated, and other cores are frozen. On 14 small reactions of ours, the local approximation was 0.014 eV (0.6% of their mean size) from canonical CCSD(T) on average, and at most 0.04 eV (3%), and bound every complex a little too weakly.", "charges_and_bond_orders": "Charges, Wiberg's bond orders (both in intrinsic atomic orbitals) and frontier levels are ωB97M-V's in SMD. Atoms are numbered by their lines in that point's own structure, and angles are in degrees.", "free_energies": "A free energy adds to each method's energy the zero-point and thermal terms of a rigid rotor and harmonic oscillator, with Grimme's free-rotor entropy for soft modes, at 1 mol/L. Each state is the lowest arrangement that was found for it, with no symmetry number or entropy of conformers, so values are for one bond. Changes of conformer and of hydrogen bonds, the moves of protons away from an intermediate's centre or within the reactants' and products' complexes, and a metal's uptake of water are all taken to be fast.", "barriers_and_rates": "The barrier is the largest rise in free energy along the path, from the separate reactants, their complex, or any intermediate that is reached before that rise's top. B3LYP-D4, with estimated thermal terms, judges which minima off the path are so reached. But where such a minimum seemed deep enough to raise the barrier, and its way in lay within about 30 kJ/mol of that top, ωB97M-V at 25 °C settles it for all methods. Every method's barrier is along the path that is lowest by ωB97M-V, which needn't be its own lowest. Rates are Eyring's, with no tunnelling or recrossing. The continuum is that of pure water at 25 °C at every temperature, which is a rough stand-in for a hot or concentrated bath, and its own entropy is counted in the energy. Bringing molecules together costs a gas's entropy here, so a barrier from the separate reactants probably grows too fast with temperature, by roughly 15 kJ/mol in 100 K, and these rates give no reliable activation energy."}, "known_errors": "These calculations missed their check against measurements, in every method. On 31 measured rates of molecules in water, ωB97M-V's barriers are 13 kJ/mol (17%) off on average, which is over a hundredfold in rate. It orders 49 of 53 clearly different pairs of molecules' rates rightly, but its differences are about as far off as the measured ones are large. Against 19 etch rates of Si, Ge and their compounds, each taken as one site's barrier, it's 27 kJ/mol (30%) off, and orders only 16 of 21 clear pairs rightly, so it doesn't predict selectivities. Its 22 activation energies are 30 kJ/mol (51%) too low on average. No molecule tested an oxidation, fluoride's attack on Si, or any bond of Si or Ge but Si–O, and nothing tested HfO₂, ZrO₂, a low-k film or any III–V compound but AlN. For Si–O bonds, ωB97M-V's barriers are 13 kJ/mol (19%) too high on average for four methylsiloxanes with H₃O⁺ and OH⁻, but 30 (30%) too low against six etch rates of silica. In our own tests, three new searches in place of the one, with an earlier and less thorough way of following them up, moved 102 barriers by 4 kJ/mol (6%) on average, 13 of them by over 10, and by at most 26. Converging and vibrating the structures again in a triple-zeta basis on every atom moved 21 smaller cases' barriers by 1.2 kJ/mol (1.4%) on average, and by at most 4. The forces leave out the grid's response. Adding it, on a finer grid, moved 34 structures' free energies by 0.3 kJ/mol on average (0.4% of a typical barrier), and by at most 3.", "separate_reactants": {"about": "The zero of every level is the cluster alone at 1 mol/L, and the etchant together with its waters at 1 mol/L, each in the continuum.", "cluster": {"centre": "Si2", "centre's_charge": 2.02, "centre's_neighbours": [{"atoms": "Si2–O3", "group": "O(Si), which leaves", "length_ang": 1.616, "bond_order": 0.73, "charge": -1.01, "hydrogen_bonds_accepted": 0}, {"atoms": "Si2–F1", "group": "F", "length_ang": 1.585, "bond_order": 0.67, "charge": -0.56, "hydrogen_bonds_accepted": 0, "angle_from_the_leaving_atom": 108}, {"atoms": "Si2–O15", "group": "O(Si)", "length_ang": 1.625, "bond_order": 0.73, "charge": -1.01, "hydrogen_bonds_accepted": 0, "angle_from_the_leaving_atom": 111}, {"atoms": "Si2–O16", "group": "O(Si)", "length_ang": 1.625, "bond_order": 0.73, "charge": -1.01, "hydrogen_bonds_accepted": 0, "angle_from_the_leaving_atom": 111}], "highest_filled_eV": -12.079, "lowest_empty_eV": 0.802}, "etchant_with_its_waters": {"molecules": "F⁻ + 3 H₂O", "highest_filled_eV": -11.043, "imaginary_modes_counted_as_real_per_cm": ["44i"]}}, "mechanism": "associative: the centre takes a new group, and the bond breaks afterwards", "lowest_path_found": [{"point": "the reactants' complex", "molecules": "Si₆H₅O₉F + F⁻ + 3 H₂O", "free_energy_at_25_C_kJ_per_mol": {"ωB97M-V": 28.2, "PBE0-D3(BJ)": 33.6, "r²SCAN-D4": 25.6, "LC-ωPBE-D3(BJ)": 31.4, "ωB97M-V in C-PCM": 33.1}, "energy_without_thermal_terms_by_ωB97M-V_kJ_per_mol": -32.8, "centre": "Si2", "centre's_charge": 2.0, "centre's_neighbours": [{"atoms": "Si2–O16", "group": "O(Si), which leaves", "length_ang": 1.622, "bond_order": 0.73, "charge": -1.0, "hydrogen_bonds_accepted": 0}, {"atoms": "Si2–F1", "group": "F", "length_ang": 1.585, "bond_order": 0.67, "charge": -0.56, "hydrogen_bonds_accepted": 0, "angle_from_the_leaving_atom": 107}, {"atoms": "Si2–O3", "group": "O(Si)", "length_ang": 1.621, "bond_order": 0.73, "charge": -1.01, "hydrogen_bonds_accepted": 0, "angle_from_the_leaving_atom": 110}, {"atoms": "Si2–O12", "group": "O(Si)", "length_ang": 1.621, "bond_order": 0.73, "charge": -1.01, "hydrogen_bonds_accepted": 0, "angle_from_the_leaving_atom": 110}]}, {"point": "saddle 1", "what": "Between the two ends of its descents, Si2–F17 forms.", "unstable_mode_per_cm": "64i", "that_mode_mostly_changes": ["Si2–F17"], "free_energy_at_25_C_kJ_per_mol": {"ωB97M-V": 37.7, "PBE0-D3(BJ)": 43.3, "r²SCAN-D4": 34.7, "LC-ωPBE-D3(BJ)": 43.5, "ωB97M-V in C-PCM": 43.0}, "energy_without_thermal_terms_by_ωB97M-V_kJ_per_mol": -26.3, "centre": "Si2", "centre's_charge": 1.98, "centre's_neighbours": [{"atoms": "Si2–O16", "group": "O(Si), which leaves", "length_ang": 1.62, "bond_order": 0.72, "charge": -1.0, "hydrogen_bonds_accepted": 0}, {"atoms": "Si2–F1", "group": "F", "length_ang": 1.586, "bond_order": 0.67, "charge": -0.56, "hydrogen_bonds_accepted": 0, "angle_from_the_leaving_atom": 113}, {"atoms": "Si2–O3", "group": "O(Si)", "length_ang": 1.649, "bond_order": 0.69, "charge": -1.01, "hydrogen_bonds_accepted": 0, "angle_from_the_leaving_atom": 106}, {"atoms": "Si2–O12", "group": "O(Si)", "length_ang": 1.627, "bond_order": 0.72, "charge": -1.0, "hydrogen_bonds_accepted": 0, "angle_from_the_leaving_atom": 114}, {"atoms": "Si2–F17", "group": "F", "length_ang": 2.62, "bond_order": 0.1, "charge": -0.65, "hydrogen_bonds_accepted": 3, "angle_from_the_leaving_atom": 78}]}, {"point": "intermediate 1", "what": "an adduct", "molecules": "Si₆H₅O₉F₂⁻ + 3 H₂O", "free_energy_at_25_C_kJ_per_mol": {"ωB97M-V": -1.9, "PBE0-D3(BJ)": 4.8, "r²SCAN-D4": -3.8, "LC-ωPBE-D3(BJ)": 6.4, "ωB97M-V in C-PCM": -2.4}, "energy_without_thermal_terms_by_ωB97M-V_kJ_per_mol": -77.4, "centre": "Si2", "centre's_charge": 1.96, "centre's_neighbours": [{"atoms": "Si2–O16", "group": "O(Si), which leaves", "length_ang": 1.67, "bond_order": 0.64, "charge": -1.01, "hydrogen_bonds_accepted": 0}, {"atoms": "Si2–F1", "group": "F", "length_ang": 1.64, "bond_order": 0.6, "charge": -0.6, "hydrogen_bonds_accepted": 0, "angle_from_the_leaving_atom": 119}, {"atoms": "Si2–O3", "group": "O(Si)", "length_ang": 1.681, "bond_order": 0.64, "charge": -1.01, "hydrogen_bonds_accepted": 1, "angle_from_the_leaving_atom": 117}, {"atoms": "Si2–O12", "group": "O(Si)", "length_ang": 1.74, "bond_order": 0.56, "charge": -1.03, "hydrogen_bonds_accepted": 0, "angle_from_the_leaving_atom": 93}, {"atoms": "Si2–F17", "group": "F", "length_ang": 1.728, "bond_order": 0.48, "charge": -0.61, "hydrogen_bonds_accepted": 1, "angle_from_the_leaving_atom": 90}]}, {"point": "saddle 2", "what": "Between the two ends of its descents, Si2–O20 forms.", "unstable_mode_per_cm": "74i", "that_mode_mostly_changes": ["Si2–O20"], "free_energy_at_25_C_kJ_per_mol": {"ωB97M-V": 9.0, "PBE0-D3(BJ)": 19.9, "r²SCAN-D4": 8.6, "LC-ωPBE-D3(BJ)": 18.9, "ωB97M-V in C-PCM": 8.0}, "energy_without_thermal_terms_by_ωB97M-V_kJ_per_mol": -61.3, "centre": "Si2", "centre's_charge": 1.94, "centre's_neighbours": [{"atoms": "Si2–O16", "group": "O(Si), which leaves", "length_ang": 1.671, "bond_order": 0.63, "charge": -1.01, "hydrogen_bonds_accepted": 0}, {"atoms": "Si2–F1", "group": "F", "length_ang": 1.717, "bond_order": 0.5, "charge": -0.61, "hydrogen_bonds_accepted": 1, "angle_from_the_leaving_atom": 95}, {"atoms": "Si2–O3", "group": "O(Si)", "length_ang": 1.729, "bond_order": 0.58, "charge": -1.02, "hydrogen_bonds_accepted": 0, "angle_from_the_leaving_atom": 99}, {"atoms": "Si2–O12", "group": "O(Si)", "length_ang": 1.696, "bond_order": 0.62, "charge": -1.02, "hydrogen_bonds_accepted": 0, "angle_from_the_leaving_atom": 107}, {"atoms": "Si2–F17", "group": "F", "length_ang": 1.662, "bond_order": 0.57, "charge": -0.61, "hydrogen_bonds_accepted": 0, "angle_from_the_leaving_atom": 105}, {"atoms": "Si2–O20", "group": "OH₂", "length_ang": 3.035, "bond_order": 0.05, "charge": -0.81, "hydrogen_bonds_accepted": 0, "angle_from_the_leaving_atom": 177}]}, {"point": "intermediate 2", "what": "an adduct", "molecules": "Si₆H₇O₁₀F₂⁻ + 2 H₂O", "free_energy_at_25_C_kJ_per_mol": {"ωB97M-V": 2.0, "PBE0-D3(BJ)": 15.6, "r²SCAN-D4": 0.6, "LC-ωPBE-D3(BJ)": 12.2, "ωB97M-V in C-PCM": 2.2}, "energy_without_thermal_terms_by_ωB97M-V_kJ_per_mol": -79.2, "centre": "Si2", "centre's_charge": 1.89, "centre's_neighbours": [{"atoms": "Si2–O16", "group": "O(Si), which leaves", "length_ang": 1.727, "bond_order": 0.57, "charge": -1.01, "hydrogen_bonds_accepted": 0}, {"atoms": "Si2–F1", "group": "F", "length_ang": 1.731, "bond_order": 0.47, "charge": -0.61, "hydrogen_bonds_accepted": 1, "angle_from_the_leaving_atom": 91}, {"atoms": "Si2–O3", "group": "O(Si)", "length_ang": 1.745, "bond_order": 0.55, "charge": -1.03, "hydrogen_bonds_accepted": 0, "angle_from_the_leaving_atom": 96}, {"atoms": "Si2–O12", "group": "O(Si)", "length_ang": 1.737, "bond_order": 0.55, "charge": -1.03, "hydrogen_bonds_accepted": 0, "angle_from_the_leaving_atom": 97}, {"atoms": "Si2–F17", "group": "F", "length_ang": 1.697, "bond_order": 0.51, "charge": -0.65, "hydrogen_bonds_accepted": 0, "angle_from_the_leaving_atom": 94}, {"atoms": "Si2–O20", "group": "OH₂", "length_ang": 1.993, "bond_order": 0.34, "charge": -0.69, "hydrogen_bonds_accepted": 0, "angle_from_the_leaving_atom": 176}]}, {"point": "saddle 3", "what": "Between the two ends of its descents, Si2–O16 breaks, H28 moves from O19 to O16, H29 moves from O18 to O19 and H31 moves from O20 to O18.", "unstable_mode_per_cm": "381i", "that_mode_mostly_changes": ["O16–H28", "O19–H28"], "free_energy_at_25_C_kJ_per_mol": {"ωB97M-V": 48.2, "PBE0-D3(BJ)": 55.2, "r²SCAN-D4": 35.7, "LC-ωPBE-D3(BJ)": 54.5, "ωB97M-V in C-PCM": 49.9}, "energy_without_thermal_terms_by_ωB97M-V_kJ_per_mol": -26.8, "centre": "Si2", "centre's_charge": 1.88, "centre's_neighbours": [{"atoms": "Si2–O16", "group": "O(Si), which leaves", "length_ang": 1.932, "bond_order": 0.39, "charge": -0.93, "hydrogen_bonds_accepted": 1}, {"atoms": "Si2–F1", "group": "F", "length_ang": 1.716, "bond_order": 0.49, "charge": -0.65, "hydrogen_bonds_accepted": 0, "angle_from_the_leaving_atom": 177}, {"atoms": "Si2–O3", "group": "O(Si)", "length_ang": 1.76, "bond_order": 0.54, "charge": -1.02, "hydrogen_bonds_accepted": 0, "angle_from_the_leaving_atom": 88}, {"atoms": "Si2–O12", "group": "O(Si)", "length_ang": 1.757, "bond_order": 0.54, "charge": -1.03, "hydrogen_bonds_accepted": 0, "angle_from_the_leaving_atom": 90}, {"atoms": "Si2–F17", "group": "F", "length_ang": 1.701, "bond_order": 0.5, "charge": -0.65, "hydrogen_bonds_accepted": 0, "angle_from_the_leaving_atom": 86}, {"atoms": "Si2–O20", "group": "OH", "length_ang": 1.762, "bond_order": 0.56, "charge": -0.88, "hydrogen_bonds_accepted": 1, "angle_from_the_leaving_atom": 89}], "other_changing_bonds": [{"atoms": "O16–H28", "length_ang": 1.299, "bond_order": 0.33}, {"atoms": "O18–H29", "length_ang": 1.508, "bond_order": 0.2}, {"atoms": "O19–H28", "length_ang": 1.14, "bond_order": 0.49}, {"atoms": "O19–H29", "length_ang": 1.037, "bond_order": 0.63}]}, {"point": "the products' complex", "molecules": "Si₆H₇O₁₀F₂⁻ + 2 H₂O", "free_energy_at_25_C_kJ_per_mol": {"ωB97M-V": -7.4, "PBE0-D3(BJ)": -2.5, "r²SCAN-D4": -11.8, "LC-ωPBE-D3(BJ)": 0.6, "ωB97M-V in C-PCM": -10.4}, "energy_without_thermal_terms_by_ωB97M-V_kJ_per_mol": -82.0, "centre": "Si2", "centre's_charge": 1.96, "centre's_neighbours": [{"atoms": "Si2–O16", "group": "OH(Si), which leaves", "length_ang": 3.925, "bond_order": 0, "charge": -0.92, "hydrogen_bonds_accepted": 0}, {"atoms": "Si2–F1", "group": "F", "length_ang": 1.646, "bond_order": 0.59, "charge": -0.6, "hydrogen_bonds_accepted": 0}, {"atoms": "Si2–O3", "group": "O(Si)", "length_ang": 1.669, "bond_order": 0.66, "charge": -1.02, "hydrogen_bonds_accepted": 0}, {"atoms": "Si2–O12", "group": "O(Si)", "length_ang": 1.769, "bond_order": 0.52, "charge": -1.02, "hydrogen_bonds_accepted": 1}, {"atoms": "Si2–F17", "group": "F", "length_ang": 1.709, "bond_order": 0.51, "charge": -0.65, "hydrogen_bonds_accepted": 0}, {"atoms": "Si2–O20", "group": "OH", "length_ang": 1.679, "bond_order": 0.68, "charge": -0.86, "hydrogen_bonds_accepted": 1}]}], "barrier": {"at_25_C_kJ_per_mol": {"ωB97M-V": 50.1, "PBE0-D3(BJ)": 55.2, "r²SCAN-D4": 39.6, "LC-ωPBE-D3(BJ)": 54.5, "ωB97M-V in C-PCM": 52.2}, "range_over_the_methods_kJ_per_mol": 15.6, "that_range_as_percent_of_ωB97M-V's_barrier": 31, "by_ωB97M-V_it_runs": "from intermediate 1 to saddle 3", "its_parts_by_ωB97M-V_kJ_per_mol": {"energy_in_a_vacuum": 106.8, "the_continuum": -56.2, "zero_point_energy": -8.0, "thermal_enthalpy": -6.8, "minus_T_times_entropy": 14.2}, "the_same_rise_by_the_structures'_B3LYP-D4_kJ_per_mol": 52.8}, "rates": [{"celsius": 25, "barrier_by_ωB97M-V_kJ_per_mol": 50.1, "log10_of_the_rate_per_second_with_1_mol_per_L_of_etchant": {"ωB97M-V": 4.0, "PBE0-D3(BJ)": 3.1, "r²SCAN-D4": 5.9, "LC-ωPBE-D3(BJ)": 3.2, "ωB97M-V in C-PCM": 3.6}, "log10_of_the_dilute_rate_constant_from_the_separate_reactants_by_ωB97M-V_L_per_mol_s": 4.3}, {"celsius": 80, "barrier_by_ωB97M-V_kJ_per_mol": 61.7, "log10_of_the_rate_per_second_with_1_mol_per_L_of_etchant": {"ωB97M-V": 3.7, "PBE0-D3(BJ)": 2.7, "r²SCAN-D4": 5.6, "LC-ωPBE-D3(BJ)": 2.8, "ωB97M-V in C-PCM": 3.5}}], "another_path": {"mechanism": "associative: the centre takes a new group, and the bond breaks afterwards", "points": ["the reactants' complex", "saddle 1", "intermediate 1", "saddle 2", "intermediate 2", {"point": "saddle 4", "what": "Between the two ends of its descents, H27 moves from O18 to O19 and H31 moves from O20 to O18.", "unstable_mode_per_cm": "127i", "that_mode_mostly_changes": ["O18–H27", "O19–H27"], "free_energy_at_25_C_kJ_per_mol": {"ωB97M-V": 51.3, "PBE0-D3(BJ)": 57.6, "r²SCAN-D4": 37.6, "LC-ωPBE-D3(BJ)": 57.0, "ωB97M-V in C-PCM": 55.2}, "energy_without_thermal_terms_by_ωB97M-V_kJ_per_mol": -26.5, "note": "By ωB97M-V, with the thermal terms, it lies under a neighbouring minimum, and so is no barrier from that side.", "centre": "Si2", "centre's_charge": 1.88, "centre's_neighbours": [{"atoms": "Si2–O16", "group": "O(Si), which leaves", "length_ang": 1.871, "bond_order": 0.43, "charge": -0.97, "hydrogen_bonds_accepted": 1}, {"atoms": "Si2–F1", "group": "F", "length_ang": 1.724, "bond_order": 0.49, "charge": -0.66, "hydrogen_bonds_accepted": 0, "angle_from_the_leaving_atom": 178}, {"atoms": "Si2–O3", "group": "O(Si)", "length_ang": 1.767, "bond_order": 0.54, "charge": -1.02, "hydrogen_bonds_accepted": 0, "angle_from_the_leaving_atom": 89}, {"atoms": "Si2–O12", "group": "O(Si)", "length_ang": 1.762, "bond_order": 0.53, "charge": -1.03, "hydrogen_bonds_accepted": 0, "angle_from_the_leaving_atom": 91}, {"atoms": "Si2–F17", "group": "F", "length_ang": 1.705, "bond_order": 0.49, "charge": -0.65, "hydrogen_bonds_accepted": 0, "angle_from_the_leaving_atom": 87}, {"atoms": "Si2–O20", "group": "OH", "length_ang": 1.778, "bond_order": 0.54, "charge": -0.87, "hydrogen_bonds_accepted": 1, "angle_from_the_leaving_atom": 90}], "other_changing_bonds": [{"atoms": "O18–H27", "length_ang": 1.349, "bond_order": 0.3}, {"atoms": "O18–H31", "length_ang": 1.035, "bond_order": 0.64}, {"atoms": "O19–H27", "length_ang": 1.104, "bond_order": 0.53}, {"atoms": "O20–H31", "length_ang": 1.506, "bond_order": 0.2}]}, {"point": "intermediate 3", "what": "an adduct", "molecules": "Si₆H₆O₁₀F₂²⁻ + H₃O⁺ + H₂O", "free_energy_at_25_C_kJ_per_mol": {"ωB97M-V": 56.1, "PBE0-D3(BJ)": 61.8, "r²SCAN-D4": 43.2, "LC-ωPBE-D3(BJ)": 60.6, "ωB97M-V in C-PCM": 56.9}, "energy_without_thermal_terms_by_ωB97M-V_kJ_per_mol": -24.1, "centre": "Si2", "centre's_charge": 1.88, "centre's_neighbours": [{"atoms": "Si2–O16", "group": "O(Si), which leaves", "length_ang": 1.765, "bond_order": 0.53, "charge": -1.02, "hydrogen_bonds_accepted": 0}, {"atoms": "Si2–F1", "group": "F", "length_ang": 1.714, "bond_order": 0.49, "charge": -0.66, "hydrogen_bonds_accepted": 0, "angle_from_the_leaving_atom": 92}, {"atoms": "Si2–O3", "group": "O(Si)", "length_ang": 1.756, "bond_order": 0.54, "charge": -1.02, "hydrogen_bonds_accepted": 0, "angle_from_the_leaving_atom": 92}, {"atoms": "Si2–O12", "group": "O(Si)", "length_ang": 1.878, "bond_order": 0.43, "charge": -0.98, "hydrogen_bonds_accepted": 1, "angle_from_the_leaving_atom": 89}, {"atoms": "Si2–F17", "group": "F", "length_ang": 1.725, "bond_order": 0.49, "charge": -0.65, "hydrogen_bonds_accepted": 0, "angle_from_the_leaving_atom": 177}, {"atoms": "Si2–O20", "group": "OH", "length_ang": 1.771, "bond_order": 0.55, "charge": -0.87, "hydrogen_bonds_accepted": 1, "angle_from_the_leaving_atom": 89}]}, {"point": "saddle 5", "what": "Between the two ends of its descents, Si2–O16 breaks and H28 moves from O19 to O16.", "unstable_mode_per_cm": "301i", "that_mode_mostly_changes": ["O16–H28", "O19–H28"], "free_energy_at_25_C_kJ_per_mol": {"ωB97M-V": 48.8, "PBE0-D3(BJ)": 55.6, "r²SCAN-D4": 36.4, "LC-ωPBE-D3(BJ)": 54.9, "ωB97M-V in C-PCM": 50.7}, "energy_without_thermal_terms_by_ωB97M-V_kJ_per_mol": -27.5, "note": "By ωB97M-V, with the thermal terms, it lies under a neighbouring minimum, and so is no barrier from that side.", "centre": "Si2", "centre's_charge": 1.88, "centre's_neighbours": [{"atoms": "Si2–O16", "group": "O(Si), which leaves", "length_ang": 1.926, "bond_order": 0.39, "charge": -0.94, "hydrogen_bonds_accepted": 1}, {"atoms": "Si2–F1", "group": "F", "length_ang": 1.717, "bond_order": 0.49, "charge": -0.65, "hydrogen_bonds_accepted": 0, "angle_from_the_leaving_atom": 177}, {"atoms": "Si2–O3", "group": "O(Si)", "length_ang": 1.761, "bond_order": 0.54, "charge": -1.02, "hydrogen_bonds_accepted": 0, "angle_from_the_leaving_atom": 88}, {"atoms": "Si2–O12", "group": "O(Si)", "length_ang": 1.758, "bond_order": 0.53, "charge": -1.03, "hydrogen_bonds_accepted": 0, "angle_from_the_leaving_atom": 90}, {"atoms": "Si2–F17", "group": "F", "length_ang": 1.7, "bond_order": 0.5, "charge": -0.65, "hydrogen_bonds_accepted": 0, "angle_from_the_leaving_atom": 86}, {"atoms": "Si2–O20", "group": "OH", "length_ang": 1.764, "bond_order": 0.56, "charge": -0.88, "hydrogen_bonds_accepted": 1, "angle_from_the_leaving_atom": 89}], "other_changing_bonds": [{"atoms": "O16–H28", "length_ang": 1.307, "bond_order": 0.32}, {"atoms": "O19–H28", "length_ang": 1.132, "bond_order": 0.5}]}, "the products' complex"], "barrier_at_25_C_kJ_per_mol": {"ωB97M-V": 58.0, "PBE0-D3(BJ)": 61.8, "r²SCAN-D4": 47.0, "LC-ωPBE-D3(BJ)": 60.6, "ωB97M-V in C-PCM": 59.2}}, "net_reaction": {"about": "That bond's reaction with the neutral reagent, between separate molecules in the continuum with no explicit water, each at 1 mol/L but for water, which is pure. Against eight measured equilibria, ωB97M-V's net reactions are 28 kJ/mol (109%) too favourable for the four in which HF replaces a borate's OH, and 6 (47%) off on average for the rest. Against the NBS tables (Wagman et al., J. Phys. Chem. Ref. Data 11, Suppl. 2, 1982), ωB97M-V in SMD hydrates a lone HF 14 kJ/mol (43%) too weakly, and a water 4 kJ/mol (16%) too strongly, which by itself makes the side with HF too high.", "smiles": "F + F[Si]12O[SiH]3O[SiH]4O[SiH](O3)O[SiH](O[SiH](O4)O1)O2 >> O[SiH]1O[SiH]2O[SiH](O1)O[SiH]1O[SiH](O2)O[Si](F)(F)O1", "free_energy_at_25_C_kJ_per_mol": {"ωB97M-V": -12.4, "PBE0-D3(BJ)": -12.5, "r²SCAN-D4": -17.9, "LC-ωPBE-D3(BJ)": -7.9, "CCSD(T)": -13.9, "ωB97M-V in C-PCM": -9.3}, "energy_without_thermal_terms_by_ωB97M-V_kJ_per_mol": -41.8}, "other_saddles_or_held_points": {"about": "These are the structures' own B3LYP-D4 energies, with no thermal terms, above the reactants' complex. None is on the paths above.", "list": [{"between": ["intermediate 3", "a side reaction's product"], "is_a_saddle": true, "energy_kJ_per_mol": 11.8, "changing_bonds_ang": ["Si–O 1.95", "O–H 1.31", "O–H 1.13"]}, {"between": ["the products' complex", "intermediate 1"], "is_a_saddle": true, "energy_kJ_per_mol": 36.5, "changing_bonds_ang": ["Si–O 2.60"]}]}, "starts_in_the_search": 11404, "series": ["SiF with three bridges to a siloxane cage, in which what changes is the cage", "SiF–O at a corner of the prism Si₆O₉, on the edge between its two triangles, whose other corners bear H with each etchant"], "structures_ang": {"the separate cluster": ["F -3.534 -0.236 1.467", "Si -2.074 -0.134 0.859", "O -1.112 -1.133 1.688", "Si 0.473 -1.565 1.645", "O 0.804 -2.134 0.140", "Si 1.391 -1.396 -1.209", "O 2.193 -0.066 -0.668", "Si 2.043 0.819 0.710", "O 1.376 -0.203 1.815", "O 0.990 2.040 0.434", "Si -0.552 2.251 -0.058", "O -0.742 1.543 -1.529", "Si -1.203 0.032 -1.981", "O 0.125 -0.905 -2.122", "O -2.101 -0.536 -0.715", "O -1.536 1.396 0.958", "H 0.743 -2.547 2.686", "H 2.254 -2.279 -1.983", "H 3.322 1.352 1.161", "H -0.896 3.666 -0.075", "H -1.964 0.034 -3.223"], "the reactants' complex": ["F -1.710 2.530 0.462", "Si -0.670 1.556 -0.234", "O 0.560 1.225 0.768", "Si 1.409 -0.173 0.985", "O 2.761 -0.054 0.063", "Si 3.078 0.149 -1.527", "O 2.304 -1.023 -2.384", "Si 0.851 -1.063 -3.155", "O -0.268 -1.706 -2.151", "Si -0.808 -1.381 -0.637", "O 0.497 -1.378 0.353", "O -1.386 0.165 -0.658", "O 0.467 0.513 -3.439", "Si 0.962 1.913 -2.735", "O 2.403 1.567 -2.026", "O -0.111 2.308 -1.558", "F -1.495 -0.391 2.345", "O -0.659 1.627 3.733", "O -0.737 -2.774 3.006", "O -3.887 -0.127 1.392", "H 1.773 -0.390 2.377", "H 4.518 0.127 -1.755", "H 0.913 -1.834 -4.391", "H -1.826 -2.347 -0.253", "H 1.065 3.007 -3.691", "H -0.042 2.094 3.152", "H -0.974 0.853 3.187", "H -1.229 -2.990 3.811", "H -1.036 -1.853 2.761", "H -3.765 0.079 0.454", "H -2.958 -0.225 1.746"], "saddle 1": ["F 2.497 -1.610 0.106", "Si 1.377 -0.489 0.052", "O 2.242 0.914 0.104", "Si 1.969 2.376 0.789", "O 1.288 3.359 -0.329", "Si -0.003 3.333 -1.330", "O -1.363 3.141 -0.425", "Si -2.185 1.798 0.045", "O -1.621 1.313 1.499", "Si -0.204 0.881 2.191", "O 0.872 2.106 1.987", "O 0.411 -0.396 1.358", "O -1.808 0.637 -1.065", "Si -0.527 0.475 -2.093", "O 0.085 1.989 -2.275", "O 0.585 -0.470 -1.362", "F 0.140 -2.798 0.093", "O 0.632 -3.385 2.581", "O 0.858 -3.687 -2.234", "O -2.378 -2.157 -0.033", "H 3.190 2.986 1.302", "H -0.047 4.554 -2.125", "H -3.621 2.033 0.115", "H -0.408 0.557 3.596", "H -0.920 -0.111 -3.367", "H 0.688 -2.523 3.020", "H 0.444 -3.161 1.629", "H 0.589 -3.374 -1.327", "H 1.008 -4.638 -2.137", "H -2.375 -1.254 -0.385", "H -1.414 -2.399 0.021"], "intermediate 1": ["F -3.192 1.327 0.985", "Si -1.727 0.776 0.493", "O -0.413 1.776 0.178", "Si 1.065 2.049 0.812", "O 2.118 0.952 0.192", "Si 2.319 -0.664 0.122", "O 2.405 -1.268 1.647", "Si 1.228 -1.834 2.653", "O 0.669 -0.594 3.553", "Si -0.107 0.819 3.202", "O 0.971 1.813 2.435", "O -1.296 0.538 2.162", "O 0.033 -2.378 1.665", "Si -0.402 -1.971 0.130", "O 0.974 -1.339 -0.551", "O -1.552 -0.841 0.111", "F -2.276 1.086 -1.116", "O -2.276 -0.785 -3.093", "O 0.257 2.158 -2.670", "O 0.470 -0.563 -3.342", "H 1.541 3.393 0.501", "H 3.514 -0.983 -0.651", "H 1.735 -2.894 3.518", "H -0.534 1.418 4.467", "H -0.841 -3.155 -0.603", "H -2.350 -0.121 -2.374", "H -2.768 -0.406 -3.836", "H -0.201 2.068 -1.815", "H 0.388 1.227 -2.959", "H 0.754 -0.907 -2.477", "H -0.507 -0.699 -3.340"], "saddle 2": ["F -2.271 1.108 0.842", "Si -0.934 0.103 1.235", "O 0.562 -0.529 1.827", "Si 2.075 -0.801 1.361", "O 2.271 -2.406 1.030", "Si 1.459 -3.504 0.137", "O 1.496 -3.038 -1.443", "Si 0.450 -2.107 -2.310", "O 0.938 -0.552 -2.237", "Si 1.141 0.571 -1.048", "O 2.331 0.037 -0.040", "O -0.220 0.681 -0.191", "O -1.005 -2.259 -1.565", "Si -1.423 -2.662 -0.018", "O -0.126 -3.499 0.568", "O -1.697 -1.333 0.850", "F -1.353 0.402 2.815", "O -0.166 4.196 -0.266", "O -2.315 2.802 -1.280", "O 0.340 2.738 2.039", "H 3.077 -0.429 2.360", "H 2.057 -4.824 0.311", "H 0.389 -2.540 -3.703", "H 1.528 1.832 -1.678", "H -2.609 -3.516 -0.019", "H -0.947 3.757 -0.686", "H -0.445 5.110 -0.108", "H -2.289 2.105 -0.588", "H -2.068 2.347 -2.099", "H -0.376 2.925 2.662", "H 0.130 3.283 1.244"], "intermediate 2": ["F -2.233 1.290 0.806", "Si -0.835 0.368 1.243", "O 0.630 -0.385 1.816", "Si 2.121 -0.688 1.315", "O 2.303 -2.311 1.051", "Si 1.447 -3.430 0.228", "O 1.494 -3.065 -1.379", "Si 0.466 -2.157 -2.292", "O 0.999 -0.614 -2.315", "Si 1.171 0.561 -1.165", "O 2.364 0.080 -0.129", "O -0.190 0.709 -0.333", "O -0.989 -2.228 -1.542", "Si -1.403 -2.479 0.045", "O -0.132 -3.349 0.661", "O -1.628 -1.109 0.827", "F -1.429 0.368 2.833", "O -0.145 4.012 -0.061", "O -2.321 2.927 -1.319", "O -0.033 2.114 1.772", "H 3.164 -0.289 2.264", "H 2.005 -4.756 0.476", "H 0.392 -2.670 -3.658", "H 1.580 1.783 -1.860", "H -2.609 -3.309 0.094", "H -0.923 3.733 -0.606", "H -0.377 4.885 0.292", "H -2.315 2.231 -0.622", "H -2.075 2.465 -2.135", "H -0.405 2.454 2.600", "H -0.093 2.857 1.095"], "saddle 3": ["F 0.662 1.800 -2.420", "Si 0.002 1.192 -0.958", "O 1.614 0.846 -0.342", "Si 2.825 -0.125 -0.723", "O 3.237 -1.020 0.610", "Si 2.336 -1.826 1.704", "O 1.651 -3.141 0.984", "Si 0.205 -3.290 0.207", "O 0.416 -2.986 -1.381", "Si 0.749 -1.581 -2.195", "O 2.323 -1.184 -1.891", "O -0.195 -0.422 -1.623", "O -0.775 -2.145 0.858", "Si -0.472 -0.734 1.656", "O 1.085 -0.881 2.188", "O -0.704 0.578 0.732", "F 0.069 2.732 -0.239", "O -3.173 3.273 -0.264", "O -2.050 2.315 1.792", "O -1.642 1.578 -1.460", "H 4.048 0.548 -1.175", "H 3.170 -2.231 2.833", "H -0.344 -4.632 0.388", "H 0.584 -1.868 -3.624", "H -1.362 -0.633 2.818", "H -2.892 4.175 -0.483", "H -2.711 1.903 2.374", "H -1.423 1.499 1.300", "H -2.565 2.790 1.028", "H -2.075 0.816 -1.865", "H -2.595 2.655 -0.827"], "the products' complex": ["F 1.122 2.778 2.238", "Si 0.400 1.299 2.222", "O 1.403 -0.006 2.500", "Si 2.451 -0.910 1.651", "O 1.737 -2.317 1.209", "Si 0.758 -2.956 0.078", "O 1.182 -2.380 -1.404", "Si 0.568 -1.139 -2.291", "O 1.334 0.242 -1.887", "Si 1.851 0.973 -0.511", "O 2.849 -0.067 0.293", "O 0.586 1.237 0.464", "O -1.018 -1.024 -1.870", "Si -1.878 -1.595 -0.572", "O -0.783 -2.448 0.321", "O -2.554 -0.404 0.279", "F 0.130 1.463 3.901", "O -1.325 2.885 -0.755", "O -2.126 1.453 -3.002", "O -1.253 1.117 1.986", "H 3.647 -1.220 2.432", "H 0.858 -4.413 0.122", "H 0.717 -1.385 -3.722", "H 2.585 2.178 -0.901", "H -2.948 -2.468 -1.058", "H -1.861 1.992 -2.221", "H -2.081 2.954 -0.152", "H -1.765 1.129 2.808", "H -1.871 0.550 -2.746", "H -2.022 0.193 0.879", "H -0.694 2.290 -0.292"], "saddle 4": ["F 0.637 1.790 -2.400", "Si -0.020 1.164 -0.933", "O 1.611 0.832 -0.341", "Si 2.811 -0.158 -0.701", "O 3.196 -1.061 0.636", "Si 2.278 -1.870 1.715", "O 1.598 -3.179 0.979", "Si 0.160 -3.316 0.185", "O 0.394 -3.006 -1.400", "Si 0.743 -1.599 -2.203", "O 2.316 -1.212 -1.877", "O -0.204 -0.438 -1.642", "O -0.823 -2.173 0.830", "Si -0.520 -0.753 1.622", "O 1.025 -0.925 2.192", "O -0.706 0.551 0.695", "F 0.045 2.717 -0.231", "O -3.252 3.065 -0.184", "O -2.092 2.331 1.833", "O -1.669 1.558 -1.468", "H 4.051 0.497 -1.134", "H 3.099 -2.286 2.849", "H -0.395 -4.657 0.350", "H 0.598 -1.882 -3.635", "H -1.427 -0.650 2.770", "H -3.079 3.990 -0.420", "H -2.658 2.759 0.988", "H -1.475 1.612 1.384", "H -1.514 3.024 2.196", "H -2.093 0.789 -1.871", "H -2.636 2.488 -0.784"], "intermediate 3": ["F 0.948 3.261 0.313", "Si 0.612 1.773 -0.469", "O 1.949 1.052 0.412", "Si 2.966 -0.171 0.371", "O 2.801 -1.055 1.763", "Si 1.495 -1.548 2.607", "O 0.736 -2.739 1.754", "Si -0.450 -2.627 0.623", "O 0.215 -2.442 -0.857", "Si 1.061 -1.225 -1.598", "O 2.546 -1.145 -0.900", "O 0.253 0.156 -1.354", "O -1.306 -1.264 0.976", "Si -0.879 0.137 1.792", "O 0.404 -0.332 2.730", "O -0.548 1.319 0.781", "F 1.678 2.183 -1.762", "O -3.188 1.983 -1.309", "O -2.240 -0.277 -1.489", "O -0.713 2.527 -1.371", "H 4.384 0.183 0.257", "H 1.908 -2.037 3.920", "H -1.301 -3.814 0.638", "H 1.200 -1.594 -3.009", "H -1.991 0.500 2.674", "H -2.766 0.666 -1.399", "H -3.562 2.155 -0.431", "H -1.219 -0.041 -1.502", "H -2.356 -0.750 -0.638", "H -0.417 2.838 -2.236", "H -2.221 2.329 -1.287"], "saddle 5": ["F 1.219 1.591 -2.333", "Si 0.324 1.150 -0.935", "O 1.764 0.445 -0.208", "Si 2.744 -0.783 -0.503", "O 2.828 -1.743 0.846", "Si 1.679 -2.324 1.847", "O 0.775 -3.444 1.043", "Si -0.600 -3.259 0.154", "O -0.197 -3.012 -1.408", "Si 0.517 -1.722 -2.163", "O 2.110 -1.702 -1.723", "O -0.180 -0.377 -1.646", "O -1.342 -1.920 0.746", "Si -0.791 -0.617 1.595", "O 0.640 -1.120 2.250", "O -0.629 0.711 0.680", "F 0.684 2.634 -0.189", "O -2.481 3.786 -0.417", "O -1.672 2.665 1.699", "O -1.146 1.897 -1.560", "H 4.122 -0.413 -0.843", "H 2.302 -2.913 3.029", "H -1.452 -4.440 0.266", "H 0.413 -1.962 -3.606", "H -1.729 -0.316 2.682", "H -2.030 3.233 0.906", "H -2.063 4.640 -0.608", "H -1.158 1.773 1.227", "H -1.000 3.198 2.157", "H -1.688 1.251 -2.031", "H -1.963 3.094 -0.953"]}, "run_times": ["search by a learned potential (OrbMol-v2) plus a model of solvation (31 atoms): 645 s on 32 vCPUs (AMD EPYC).", "convergence of saddles, with the descents to their ends, by B3LYP-D4 in C-PCM water, in PySCF, 6 runs (31 atoms): 1,062 to 3,862 s each on 16 vCPUs (AMD EPYC, Intel Xeon).", "relaxation of the lowest candidates by B3LYP-D4 in C-PCM water, in PySCF, 7 runs (21 to 31 atoms): 70 to 1,416 s each on 16 vCPUs (AMD EPYC, Intel Xeon).", "vibrations by B3LYP-D4 in C-PCM water, in PySCF, 22 runs (21 to 31 atoms): 636 to 1,487 s each on 32 vCPUs (AMD EPYC, Intel Xeon).", "def2-TZVPD single points in PySCF, in four functionals in SMD water, and in ωB97M-V also in C-PCM and a vacuum, 12 runs (31 atoms): 771 to 1,233 s each on 16 vCPUs (AMD EPYC, Intel Xeon).", "search by a learned potential (OrbMol-v2) plus a model of solvation, 3 runs (10 to 23 atoms): 170 to 406 s each on 16 vCPUs (AMD EPYC, Intel Xeon).", "relaxation of the lowest candidates by B3LYP-D4 in C-PCM water, in PySCF, 2 runs (2 to 10 atoms): 12 to 149 s each on 4 vCPUs (AMD EPYC, Intel Xeon).", "vibrations by B3LYP-D4 in C-PCM water, in PySCF, 2 runs (2 to 10 atoms): 7 to 75 s each on 4 vCPUs (AMD EPYC, Intel Xeon).", "search by a learned potential (OrbMol-v2) plus a model of solvation (2 atoms): 11 s on 4 vCPUs (AMD EPYC).", "def2-TZVPD single points in PySCF, in four functionals in SMD water, and in ωB97M-V also in C-PCM and a vacuum, 2 runs (21 to 23 atoms): 558 to 632 s each on 8 vCPUs (AMD EPYC).", "def2-TZVPD single points in PySCF, in four functionals in SMD water, and in ωB97M-V also in C-PCM and a vacuum, 2 runs (2 to 10 atoms): 11 to 136 s each on 4 vCPUs (AMD EPYC, Intel Xeon)."]}